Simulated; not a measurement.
{"formula": "Ti3Te4", "space_group": "C2/m", "property": "phonon-limited electrical resistivity", "method": {"name": "An attempt at harmonic phonons and their coupling to the electrons by linear response in r²SCAN, without spin–orbit coupling, and then at the Boltzmann equation, whose result our own script scales to the converged plasma energy", "program": "dft", "known_error": "In our tests it gave 0.35 to 1.6 times the measured resistivities of 37 compounds, and typically 0.85 times."}, "notes": ["Spin fluctuations are left out, and if they are strong here they would add to the resistivity.", "The second relaxation and the linear response have no dispersion forces.", "The remaining notes are on the crystal's structure and ground state.", "r²SCAN+rVV10 can give a metal moments that are too large, or that the real one lacks, and can choose the wrong order."], "caution": "Some of these results are doubtful; see the notes after them.", "structure": {"cell": {"a": 14.501, "b": 3.855, "c": 6.981, "beta": 117.95}, "sites": [["Ti", "2a", 0, 0, 0], ["Ti", "4i", 0.2505, 0, 0.298], ["Te", "4i", 0.1091, 0, 0.4516], ["Te", "4i", 0.3635, 0, 0.0312]], "relaxed_in": "r²SCAN+rVV10", "starting_structure": "a calculated one from the Materials Project"}, "values": {"resistivity_300K_microohm_cm": null}, "ground_state": {"method": "r²SCAN+rVV10", "program": "dft", "energy_above_hull_meV_per_atom": 0, "magnetic_order": "ferrimagnetic"}, "notes_on_the_results": {"notes": ["No value is given. The ground state has moments, which a run in PBEsol didn't keep, and this calculation is of the crystal without them.", "The run's numbers follow all the same. They may be far off.", "The DFT code relaxed the crystal again in r²SCAN, where its volume is 1.2% smaller and its cell's proportions change by 5%. Linear response gave its harmonic phonons and their coupling to the electrons, on a mesh that stands for a supercell 12 Å wide. The electrons' smearing of 0.4 eV, with which the phonons were calculated, can hide a weak charge-density wave. For the sums over the Fermi surface, the phonons and their coupling were interpolated onto a much denser mesh.", "By the Boltzmann equation, phonons give a perfect crystal 155 μΩ cm at 300 K, as the inverse of its mean conductivity. Its principal values are 120 along b, 129 at 45° to c and 306 at 15° to a.", "Carriers, in r²SCAN: a plasma energy of 1.83 eV, 0.63 states per eV per atom at the Fermi level, and a root mean square speed of 0.22 × 10⁶ m/s. The plasma energy is a root mean square over directions. Its principal values are 1.26 at 16° to a, 2.03 at 46° to c and 2.08 along b.", "Scattering: λ = 0.37, and λ_tr = 0.42 with each collision counted by how much it turns the current. Half of λ_tr comes from phonons under 10.8 meV. The lifetime, by Drude's formula, is 9.39 fs.", "In μΩ cm, the resistivity is 1207 λ_tr over the square of the plasma energy in eV, times 0.97 for how fully 300 K excites the phonons, and times 1.07 for the rest: the current favours the states that scatter least, and the bands change within kT of the Fermi level. With only the temperature and the phonons' excitation changed, as in Ziman's formula, it rises by 0.355% per K at 300 K, and falls to 28 μΩ cm at 77 K, where that formula errs high. Half of the resistivity at 77 K comes from phonons under 9.3 meV.", "The mean free path, weighted by the current, is 2.49 nm. That is so short that a real crystal's resistivity would begin to saturate, below this value. A square wire 8 nm wide along b, the best of three directions at right angles, would have 144 μΩ cm, if its walls scatter every electron diffusely. Wires in other directions may differ: in our two tests on cubic metals, they gave up to 7% more in NiAl, and about twice as much in ReO₃.", "By Drude's formula, the resistivity is scaled from the plasma energy on the Fermi surface's mesh to the converged one. The mean free path isn't scaled, and its change with the mesh isn't given. With an eighth of the points on the mesh for the Fermi surface, the resistivity comes out 8% higher, and changes by up to 12% along single directions, and the wire's differs by 14%. The density of states on the mesh for the Fermi surface is 4% below the converged one, so λ is probably about as much too low. The figure that is given for the states at the Fermi level is the converged one, and not the mesh's. The phonons' own mesh wasn't refined. The phonons were calculated directly at none of the wavevectors that would double the primitive cell, so an instability there could be missed."]}, "run_times": {"this_property": ["r²SCAN single point, 2 runs (7 atoms): 7 s (48 k-points) and 24 s (512 k-points) on 4 vCPUs (AMD EPYC).", "r²SCAN relaxation (7 atoms, 240 k-points, 7 steps): 19 s on 16 vCPUs (AMD EPYC).", "r²SCAN DFPT electron–phonon coupling with its ground state, Boltzmann resistivity and Eliashberg equations (7 atoms, 243 k-points, 9-point q-mesh, 4,608-point fine k- and q-mesh): 98 min on 60 vCPUs (Intel Xeon).", "Together these used 98 vCPU-hours."]}}